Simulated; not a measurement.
{"film": "amorphous In–Zn oxide (In:Zn = 1:3)", "defect": "one added H", "method": "Plane-wave PAW DFT in VASP 6.6.1, with the potentials In_d, Ga_d_GW, Zn, O and H, at 450 eV, in a periodic amorphous cell of about 72 metal atoms, made self-consistent at the one k-point (¼, ¼, ¼). Each run begins with a rough one in PBEsol, which in a charged cell gives a BRMIX warning, as it starts from neutral atoms. Every run is a single point at a structure that r²SCAN relaxed in our DFT code, in a cell that a learned potential had quenched. A defect's structure is a minimum from a search about one site. It needn't be the lowest there, nor its charge the stable one. The cell has one defect for about 100 O, and a uniform background cancels any charge. Its O are matched to the perfect film's by the least movement, which also names any vacant site, and a distance from the defect is from the nearest of that site and its H. The O K edge is the absorption of X-rays by one O's 1s electron, in the dipole approximation, as the mean of three polarisations. The cell is made self-consistent, without spin, with a whole 1s electron or half of one taken from that O and from the cell, in the meta-GGA r²SCAN or LAK. With that density held, the empty levels are found at four special k-points. A line's energy is its level, plus the cost in total energy of the whole hole in the same functional, plus one constant for each method, which puts crystalline ZnO's highest peak at 537.6 eV, the median of seven published spectra, which span 1.1 eV. Lines are Gaussians, 1 eV wide at half height, and there are no vibrations or excitations of a second electron. Everything is for 528 to 548 eV. The edge is where the cross-section first reaches 0.25 Mb, the mean energy is weighted by it, and a peak is a maximum that stands out by 3% of the highest. An initial-state shift is the depth of r²SCAN's 1s level with no hole, less the mean in the perfect cell. For that, the levels of the half of the atoms that lie furthest from the defect are aligned with the perfect cell's. The O is the hydroxyl's, or at a vacancy the one within 4 Å whose level the vacancy changes most, up or down. It's compared with the O at the same site of the perfect film. A film's spectrum would be the mean over all its O. The initial-state shifts aren't corrected for the charged defect's periodic images or background. In, Ga and Zn count as bonded to O within 2.65, 2.35 and 2.5 Å, and to H within 2.45, 2.2 and 2.25, and H to O within 1.3.", "film's_making": "The film is modelled by 7 cubic, periodic and stoichiometric cells of 153 atoms, with no surface and no hydrogen of their own. A learned potential cooled each from a melt, at 30 K/ps from 1,900 to 700 K, at no pressure. Most compositions were cooled more slowly, but those like this one then tend to crystallise. 3 more of this film's cells were dropped for beginning to crystallise. r²SCAN relaxed the cells to zero pressure, though a cube keeps a shear stress of about 1 GPa, and aged them: it put a vacancy (neutral, and +2) or a proton at each O, or a hydride beside each metal atom, relaxed, undid that and relaxed again, and kept any form that was over 0.04 eV lower with no O–O or metal–metal bond. A wider search can still find lower ones. A sputtered or ALD film isn't made so, and its structure may differ.", "known_errors": "At three sites in r²SCAN with a whole hole, a 3×3×3 mesh in place of the four k-points changed the cross-section by 1% on average, and moved the edge and peaks by at most 0.1 eV, though a faint peak can come or go. No larger cell was tried, and no second code has repeated a spectrum.", "lab_check": "Six measured peaks of crystalline β-Ga₂O₃, In₂O₃ and Mg(OH)₂ were compared with our nearest ones. On the scale that we had fixed beforehand, from the highest peaks of ZnO and MgO, r²SCAN's with a whole hole were 1.0 eV off on average, or 30% of the peaks' spacing, which misses our bar of 15%. That matched different peaks of MgO, so after seeing the spectra we set the scale here on ZnO alone. On it the miss is 0.5 eV (15%) with a whole hole in either functional, which is no fresh test. Half a hole does as well on the oxides, but gives no separate first peak in the hydroxide. The heights weren't checked, and we found no measured spectrum of a film like these or of a defect.", "series": "O K edges: added H atoms in amorphous In–Zn oxide (In:Zn = 1:3)", "cell": {"name": "cell 5, site 138", "atoms_with_no_defect": "In18 Zn54 O81", "side_Å": 12.4, "film's_density_g/cm³": 6.03}, "charge": "+1", "hydrogen_is": "a hydroxyl", "atoms_within_4_Å_of_the_defect_or_described_below,_by_their_numbers_in_this_cell,_xyz_in_Å": "H 153: 0.00 0.00 0.00; O 101: 0.16 -0.93 -0.50; O 138: -0.09 1.21 0.56; Zn 55: 0.91 0.30 2.18; Zn 69: -0.74 -2.28 0.52; In 16: -0.40 -0.36 -2.50; In 8: 2.31 -1.12 -0.73; In 1: -1.98 1.82 -0.08; In 10: 1.03 2.32 -0.91; O 123: -2.25 0.32 -1.52; O 85: 2.40 -0.75 1.51; O 74: 2.61 0.90 -1.13; O 116: -1.54 -1.61 2.23; O 106: 0.47 1.59 -2.96; O 152: 1.47 -1.37 -2.84; O 141: -1.97 -2.79 -0.94; Zn 70: -3.25 -1.26 -0.89; O 73: -0.83 3.35 -1.24; O 148: 0.84 2.16 2.87; O 140: -3.52 0.81 1.05; O 115: 2.27 -3.11 -0.11", "O": "atom 101", "is": "a hydroxyl's O", "neighbours_(and_how_many_O_each_metal_has)": "Zn at 1.91 Å (4 O), In at 2.16 Å (5 O), In at 2.17 Å (6 O); H at 1.073 Å", "from_the_defect_Å": 1.07, "in_the_perfect_film": "Zn at 1.90 Å (4 O), In at 2.10 Å (5 O), In at 2.12 Å (6 O)", "moved_from_there_Å": 0.26, "initial-state_shift_in_r²SCAN_eV": 0.49, "of_which_the_change_from_the_perfect_film_eV": 0.95, "absorption_in_the_perfect_film": {"cross-section_in_Mb_at_every_0.5_eV_from_528_eV": {"r²SCAN, whole hole": "0.00 0.00 0.00 0.00 0.02 0.05 0.13 0.27 0.50 0.77 0.87 0.86 0.87 0.80 0.68 0.59 0.55 0.53 0.51 0.56 0.70 0.82 0.82 0.68 0.54 0.47 0.46 0.46 0.44 0.39 0.38 0.39 0.41 0.47 0.51 0.47 0.39 0.33 0.30 0.29 0.30", "r²SCAN, half a hole": "0.00 0.00 0.00 0.02 0.05 0.10 0.19 0.33 0.56 0.80 0.85 0.85 0.91 0.90 0.80 0.73 0.68 0.60 0.58 0.68 0.82 0.95 0.95 0.82 0.69 0.64 0.64 0.60 0.51 0.45 0.46 0.46 0.49 0.56 0.59 0.54 0.45 0.39 0.35 0.35 0.35", "LAK, whole hole": "0.00 0.00 0.00 0.00 0.02 0.06 0.14 0.29 0.53 0.77 0.83 0.84 0.85 0.75 0.63 0.55 0.53 0.52 0.50 0.54 0.67 0.78 0.80 0.67 0.53 0.46 0.45 0.45 0.42 0.38 0.37 0.39 0.42 0.48 0.51 0.45 0.37 0.32 0.30 0.29 0.30"}, "peaks_in_eV_(and_Mb)": {"r²SCAN, whole hole": "533.9 (0.87), 538.8 (0.84), 545.0 (0.51)", "r²SCAN, half a hole": "534.2 (0.92), 538.7 (0.98), 544.9 (0.59)", "LAK, whole hole": "533.8 (0.86), 538.8 (0.81), 544.9 (0.51)"}, "edge_eV": {"r²SCAN, whole hole": 531.45, "r²SCAN, half a hole": 531.26, "LAK, whole hole": 531.38}, "mean_energy_eV": {"r²SCAN, whole hole": 538.52, "r²SCAN, half a hole": 538.64, "LAK, whole hole": 538.51}}, "absorption_with_the_defect": {"cross-section_in_Mb_at_every_0.5_eV_from_528_eV": {"r²SCAN, whole hole": "0.00 0.00 0.00 0.00 0.00 0.00 0.00 0.01 0.04 0.11 0.22 0.42 0.62 0.70 0.72 0.76 0.70 0.62 0.54 0.51 0.48 0.50 0.71 1.04 1.22 1.34 1.37 1.20 0.97 0.82 0.69 0.53 0.42 0.37 0.34 0.32 0.34 0.34 0.31 0.30 0.32", "r²SCAN, half a hole": "0.00 0.00 0.00 0.00 0.00 0.00 0.01 0.04 0.08 0.14 0.26 0.43 0.60 0.64 0.67 0.74 0.76 0.68 0.61 0.54 0.45 0.50 0.73 0.89 0.88 0.88 0.98 1.19 1.38 1.51 1.36 0.99 0.72 0.56 0.49 0.48 0.46 0.41 0.38 0.40 0.41", "LAK, whole hole": "0.00 0.00 0.00 0.00 0.00 0.00 0.00 0.01 0.04 0.10 0.22 0.40 0.59 0.67 0.72 0.77 0.69 0.59 0.51 0.49 0.48 0.49 0.67 1.01 1.21 1.32 1.36 1.18 0.95 0.79 0.67 0.52 0.41 0.37 0.33 0.31 0.33 0.35 0.31 0.29 0.32"}, "peaks_in_eV_(and_Mb)": {"r²SCAN, whole hole": "535.4 (0.76), 540.8 (1.38)", "r²SCAN, half a hole": "535.8 (0.77), 542.5 (1.51)", "LAK, whole hole": "535.4 (0.77), 540.8 (1.37)"}, "edge_eV": {"r²SCAN, whole hole": 533.08, "r²SCAN, half a hole": 532.98, "LAK, whole hole": 533.1}, "mean_energy_eV": {"r²SCAN, whole hole": 539.88, "r²SCAN, half a hole": 540.39, "LAK, whole hole": 539.91}}, "change_from_the_perfect_film_eV": {"edge": {"r²SCAN, whole hole": 1.63, "r²SCAN, half a hole": 1.72, "LAK, whole hole": 1.72}, "mean energy": {"r²SCAN, whole hole": 1.37, "r²SCAN, half a hole": 1.75, "LAK, whole hole": 1.4}}, "run_times": ["r²SCAN ground state, with core levels and field gradients, in VASP, 2 runs (153 to 154 atoms): 340 to 571 s each on 16 vCPUs (AMD EPYC, Intel Xeon).", "r²SCAN single point with a core hole, and its absorption at that density, in VASP, 2 runs (153 to 154 atoms): 1,412 to 1,568 s each on 16 vCPUs (AMD EPYC, Intel Xeon).", "r²SCAN single point with half a core hole, and its absorption at that density, in VASP, 2 runs (153 to 154 atoms): 996 to 1,311 s each on 16 vCPUs (AMD EPYC).", "LAK single point with a core hole, and its absorption at that density, in VASP, 2 runs (153 to 154 atoms): 1,346 to 1,436 s each on 16 vCPUs (AMD EPYC, Intel Xeon).", "LAK ground state, with core levels and field gradients, in VASP, 2 runs (153 to 154 atoms): 523 to 601 s each on 16 vCPUs (AMD EPYC, Intel Xeon)."]}